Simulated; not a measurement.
{"formula": "La2ZrN2S2", "space_group": "I4/mmm", "property": "band gap", "method": {"name": "HSE06, without phonons or spin–orbit coupling, but for the values that name the coupling", "program": "dft", "known_error": "In our tests on 150 semiconductors to which it gave 1 to 4 eV, HSE06 missed the measured gap by 0.3 eV on average, and was up to about 1 eV too narrow in ionic ones."}, "notes": ["In our tests on 16 gaps under 4 eV, HSE06 with the coupling was 0.2 eV narrower than measured on average, and it can be 1 eV narrower in an ionic crystal."], "values": {"band_gap_eV": 1.65, "gap_type": "direct", "valence_top_at": "Γ", "conduction_bottom_at": "Γ", "least_direct_gap_eV": 1.65, "band_gap_with_spin_orbit_eV": 1.59}, "structure": {"cell": {"a": 4.272, "c": 14.745}, "sites": [["La", "4e", 0, 0, 0.3808], ["Zr", "2a", 0, 0, 0], ["N", "4c", 0, 0.5, 0], ["S", "4e", 0, 0, 0.1778]], "relaxed_in": "r²SCAN", "starting_structure": "a calculated one from the Alexandria database"}, "ground_state": {"method": "r²SCAN", "program": "dft", "energy_above_hull_meV_per_atom": 29, "band_gap_eV": 1.03, "magnetic_order": "none"}, "notes_on_the_results": {"notes": ["The gap with spin–orbit coupling is HSE06's, less the 0.06 eV that the coupling takes from the gap in r²SCAN on this structure."]}, "run_times": {"this_property": ["HSE06 single point with band energies (7 atoms, 147 k-points, bands at 1 k-point): 21 s on 16 vCPUs (AMD EPYC).", "r²SCAN+SOC single point with band energies (7 atoms, 64 k-points, with a search for the band edges over many further k-points): 12 s on 16 vCPUs (AMD EPYC).", "Together these used 8.8 vCPU-minutes.", "Of these, the runs added for a study of the band edges with spin–orbit coupling (methods run: r²SCAN+SOC) used 3.2 vCPU-minutes.", "A calculation may also rest on runs that weren't added for it."]}}